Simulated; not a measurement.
{"formula": "V7W", "space_group": "R-3m", "property": "Bader charges", "method": {"name": "r²SCAN, with Bader's analysis of the density", "program": "our DFT code", "known_error": "In our tests on over 100 crystals, our DFT code's and VASP's mean charges of an element differed by 0.01 e in the median, and by about 0.3 e at most, in perchlorates, where our DFT code's match a calculation with all the electrons."}, "notes": ["Sites are numbered by element in the order of the structure's list, and are given only where an element's atoms differ by 0.05 e or more.", "A Bader charge is not an oxidation state: in a salt it's usually smaller, and in an alloy it also counts how the atoms share the space.", "Our own script averages the atoms' charges, and gives any maximum of the density on a bond between two like atoms of a non-metal or metalloid to those atoms.", "Electrons between the atoms, as in an electride, count as an atom's unless the density has a maximum there.", "The values leave out spin–orbit coupling."], "caution": "The crystal's structure or ground state is in some doubt; see the notes after the results.", "structure": {"cell": {"a": 8.506, "c": 10.488}, "sites": [["V", "6c", 0, 0, 0.1232], ["V", "18h", 0.166, 0.834, 0.2074], ["V", "18h", 0.1654, 0.8346, 0.9572], ["W", "6c", 0, 0, 0.3732]], "relaxed_in": "r²SCAN", "starting_structure": "a calculated one from the Alexandria database"}, "values": {"mean_charges_e": {"V": 0.19, "W": -1.3}, "charges_of_unlike_sites_e": {"V1": 0.11, "V2": 0.28, "V3": 0.12}, "mean_basin_volumes_Å3": {"V": 12.7, "W": 20.5}}, "ground_state": {"method": "r²SCAN", "program": "our DFT code", "energy_above_hull_meV_per_atom": 9, "magnetic_order": "antiferromagnetic", "kind_of_order_is_decided_in_this_method": false}, "notes_on_the_results": {"notes": ["The remaining notes are on the crystal's structure and ground state.", "The magnetic order is undecided, since the lowest states are too close to rank with confidence. DFT often gives a metal weak moments that the real one lacks, so this one's may not be real."]}, "run_times": {"this_property": ["Our DFT code, r²SCAN single point with Bader charges (32 atoms, 6×6×6 k-mesh, spin-polarised): 2.4 min on 16 vCPUs (AMD EPYC)."]}}